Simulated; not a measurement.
{"formula": "CaMgS2", "space_group": "P4/mmm", "property": "effective masses", "method": {"name": "r²SCAN without spin–orbit coupling or phonons, as the bare bands' conductivity masses, averaged over each edge's carriers at 300 K", "program": "The DFT code and BoltzTraP2 26.3.1", "known_error": "In our tests against HSE06 with spin–orbit coupling, r²SCAN's mean masses were 8% off for the electrons of 12 semiconductors and 13% off for the holes of nine, which were mostly too light."}, "notes": ["A carrier's mass is the harmonic mean over directions.", "The distance to the next band is the least at one k-point, among the states within 0.1 eV of the edge.", "Spin–orbit coupling splits a degenerate valence top, and can make the holes' density-of-states mass lighter.", "The remaining notes are on the crystal's structure and ground state.", "The gap in r²SCAN is typically 20 to 30% too narrow, by our tests."], "caution": "The crystal's structure or ground state is in some doubt; see the notes after the results.", "structure": {"cell": {"a": 3.877, "c": 5.48}, "sites": [["Ca", "1a", 0, 0, 0], ["Mg", "1d", 0.5, 0.5, 0.5], ["S", "1b", 0, 0, 0.5], ["S", "1c", 0.5, 0.5, 0]], "relaxed_in": "r²SCAN", "starting_structure": "a calculated one from the Open Quantum Materials Database"}, "values": {"electron_mass_mₑ": 0.37, "electron_masses_by_direction_mₑ": {"in the ab plane": 0.4, "along c": 0.32}, "electron_density_of_states_mass_mₑ": 0.36, "effective_density_of_conduction_states_at_300_K_per_cm3": 5.4e+18, "conduction_bottom_at": "M", "distance_to_the_next_conduction_band_eV": 0.61, "hole_mass_mₑ": 0.97, "hole_masses_by_direction_mₑ": {"in the ab plane": 0.91, "along c": 1.1}, "hole_density_of_states_mass_mₑ": 1.6, "effective_density_of_valence_states_at_300_K_per_cm3": 5.3e+19, "valence_top_at": "Γ", "distance_to_the_next_valence_band_eV": 0.0}, "ground_state": {"method": "r²SCAN", "program": "dft", "energy_above_hull_meV_per_atom": 80, "magnetic_order": "none"}, "notes_on_the_results": {"notes": ["Two bands meet at the valence top, to within 5 meV.", "The remaining notes are on the crystal's structure and ground state.", "Another structure of this formula, one from the Materials Project in space group R-3m, lies 51 meV per atom below the crystal."]}, "run_times": {"this_property": ["r²SCAN single point with band energies, 7 runs (4 atoms, 108 k-points): from 6 s (bands at 75 k-points) to 11 s (bands at 98 k-points) on 4 vCPUs (AMD EPYC), summing to 55 s.", "BoltzTraP2, band interpolation and Boltzmann transport (4 atoms, 5 bands, 337 irreducible k-points): 30 s on 4 vCPUs (AMD EPYC).", "Together these used 5.7 vCPU-minutes."]}}